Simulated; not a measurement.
{"formula": "BaPdIO6", "space_group": "C2", "property": "relaxed structure and formation energy", "method": {"name": "r²SCAN", "program": "dft", "known_error": "On oxides and halides in our tests, it missed measured formation enthalpies by 0.07 eV per atom and volumes by 1% on average. Its competing phases and elements may have used any of our builds. Put on one zero, their energies agreed within 0.13 meV per atom in nine of ten, but about one magnetic run in fifty ended in another state."}, "notes": ["The values with spin–orbit coupling rest on a further run, with no atom moved and the spins started along c. All the others leave it out.", "The hull is built from a list of measured and predicted phases of these elements, in the same method. Most of those were relaxed by a learned potential and then loosely by DFT, which in a few left the potential's cell as it was.", "In our tests the cohesive energies of 22 transition metals missed by 0.4 eV per atom on average, and a compound carries its elements' errors in proportion.", "A label such as O1 counts that element's sites, in the structure's order.", "The formation energy is relative to bcc Ba, fcc Pd (ferromagnetic in r²SCAN, unlike the real metal; the moments lower that metal by about 10 meV per Pd atom), solid I₂ and O₂ molecules.", "Our list of phases has no other structure of this formula, so none was compared.", "Its gap is called direct or indirect in the zone of the magnetic cell, which is twice as large as the crystal's primitive cell and folds its bands.", "r²SCAN can choose the wrong magnetic order, or give one to a crystal that really has none."], "caution": "Some of these results are doubtful; see the notes after them.", "structure": {"cell": {"a": 5.409, "b": 9.101, "c": 5.732, "beta": 91.08}, "sites": [["Ba", "2a", 0, 0, 0], ["Pd", "2b", 0, 0.6725, 0.5], ["I", "2b", 0, 0.3394, 0.5], ["O", "4c", 0.1222, 0.4999, 0.6874], ["O", "4c", 0.1534, 0.2084, 0.7046], ["O", "4c", 0.2042, 0.8294, 0.677]], "relaxed_in": "r²SCAN", "before_relaxation": {"source": "a calculated one from the Alexandria database", "space_group": "C2", "cell": {"a": 5.487, "b": 9.245, "c": 5.777, "beta": 91.06}, "sites": [["Ba", "2a", 0, 0, 0], ["Pd", "2b", 0, 0.6717, 0.5], ["I", "2b", 0, 0.3387, 0.5], ["O", "4c", 0.1207, 0.4992, 0.6892], ["O", "4c", 0.1543, 0.2083, 0.7059], ["O", "4c", 0.2042, 0.8279, 0.6787]]}}, "values": {"formation_energy_eV_per_atom": -1.108, "energy_above_hull_meV_per_atom": 20, "cohesive_energy_eV_per_atom": 3.82, "band_gap_eV": 0.98, "gap_is_direct": false, "least_direct_gap_eV": 1.09, "density_g_per_cm3": 5.49, "volume_Å3_per_atom": 15.67, "magnetic_order": "antiferromagnetic", "kind_of_order_is_decided_in_this_method": true, "net_moment_μB_per_formula_unit": 0.0, "formation_energy_with_spin_orbit_eV_per_atom": -1.1, "band_gap_with_spin_orbit_eV": 0.97, "dimensions_of_bonding": 3, "is_polar": true, "nearest_neighbours_Å": {"I–O": 1.86, "Pd–O": 2.01, "Ba–O": 2.67}, "neighbours": {"Ba": "6 O (2 at 2.67, 2 at 2.68 and 2 at 2.69 Å) [BaO₆ octahedron, angles 80 to 109°]", "Pd": "6 O (2 at 2.01, 2 at 2.06 and 2 at 2.25 Å) [PdO₆ octahedron, uneven bonds, angles 73 to 97°]", "I": "6 O (2 at 1.86, 2 at 1.91 and 2 at 1.92 Å) [IO₆ octahedron, angles 81 to 100°]", "O1": "1 I at 1.92 Å, 1 Pd at 2.01 Å (I–O–Pd 101°) and 1 Ba at 2.69 Å", "O2": "1 I at 1.86 Å, 1 Pd at 2.25 Å (I–O–Pd 97°) and 1 Ba at 2.68 Å", "O3": "1 I at 1.91 Å, 1 Pd at 2.06 Å (I–O–Pd 103°) and 1 Ba at 2.67 Å"}, "lowest_mixture_of_other_formulas": [{"formula": "Ba(IO3)2", "space_group": "C2/c", "share_of_atoms": 0.406, "formation_energy_eV_per_atom": -1.139, "structure_is_from": "the Materials Project"}, {"formula": "BaPd8O16", "space_group": "P2/c", "share_of_atoms": 0.347, "formation_energy_eV_per_atom": -0.733, "structure_is_by_analogy": true}, {"formula": "Ba5I2O12", "space_group": "Pnma", "share_of_atoms": 0.198, "formation_energy_eV_per_atom": -2.07, "structure_is_from": "the Materials Project"}, {"formula": "O2", "space_group": "C2/m", "share_of_atoms": 0.049, "formation_energy_eV_per_atom": -0.028, "structure_is_from": "the Materials Project"}], "energy_above_that_mixture_meV_per_atom": 20}, "notes_on_the_results": {"notes": ["DFT reaches this structure both by itself and after a learned potential has taken the relaxation's first steps. No distortion of lower symmetry was looked for, except any that an order of spins or orbitals brings, so the crystal may be unstable against one.", "Through its 6 O, Ba shares corners with 6 Pd and 6 I. Through its 6 O, Pd shares edges with 3 I, and corners with 6 Ba. Through its 6 O, I shares edges with 3 Pd, and corners with 6 Ba.", "Without a U, the gap in r²SCAN of a compound with moments on an open d shell can be several times too narrow."]}, "run_times": {"relaxation_and_ground_state": ["The learned potential PET-MAD, first guess at the structure, which DFT may not use (9 atoms): 15 s on 4 vCPUs (AMD EPYC).", "r²SCAN single point, 6 runs (9 atoms): from 21 s (128 k-points, light settings) to 34 s (180 k-points, spin-polarised, light settings) on 4 vCPUs (Intel Xeon), summing to 2.8 min.", "r²SCAN single point, 7 runs (spin-polarised): from 16 s (18 atoms, 64 k-points, light settings) to 28 s (18 atoms, 90 k-points, light settings) on 16 vCPUs (Intel Xeon), summing to 2.4 min.", "r²SCAN relaxation, 4 runs (spin-polarised): from 15 s (9 atoms, 60 k-points, 7 steps) to 1.9 min (18 atoms, 128 k-points, 5 steps) on 16 vCPUs (Intel Xeon), summing to 2.9 min.", "r²SCAN single point with band energies, 3 runs (18 atoms, spin-polarised): from 35 s (60 k-points, bands at 14 k-points) to 2.0 min (128 k-points, bands at 250 k-points) on 16 vCPUs (Intel Xeon), summing to 3.7 min.", "r²SCAN+SOC single point with band energies (18 atoms, 60 k-points, bands at 14 k-points): 87 s on 16 vCPUs (Intel Xeon).", "Together these used 3.0 vCPU-hours."]}}